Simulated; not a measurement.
{"formula": "PbZnO3", "space_group": "R3c", "property": "second-order optical susceptibility", "method": {"name": "r²SCAN perturbation theory to third order, for the electrons at low frequency with the ions held", "program": "The DFT code, with our own scripts for the figures over directions", "known_error": "The error of these figures isn't known, since our tests against measurement counted no such run."}, "notes": ["The response has local fields but no excitons, and keeps r²SCAN's own gap, which is about 0.2 eV on its k-mesh, though a mesh can miss the band edges.", "r²SCAN can make the gap of an oxide of Zn far too narrow and the electrons' response too large, as in our tests it made ZnO's d₃₃ three times what Zu et al. (arXiv:2304.14532) measured.", "Where a cation has a lone pair, as Pb, Bi and Sn can, r²SCAN can greatly overstate the polar distortion, as it did in PbTiO₃ and Sn₂P₂S₆.", "The values leave out spin–orbit coupling.", "The remaining notes are on the crystal's structure and ground state.", "The gap of an oxide of Zn, Cd, In or tetravalent Sn in r²SCAN is often half the real one."], "caution": "Some of these results are doubtful; see the notes after them.", "structure": {"cell": {"a": 5.429, "c": 14.352}, "sites": [["Pb", "6a", 0, 0, 0], ["Zn", "6a", 0, 0, 0.218], ["O", "18b", 0.042, 0.3595, 0.2749]], "relaxed_in": "r²SCAN", "starting_structure": "a calculated one from the Materials Project"}, "values": {"powder_d_pm_per_V": null, "largest_d_with_pump_and_harmonic_polarised_alike_pm_per_V": null}, "ground_state": {"method": "r²SCAN", "program": "dft", "energy_above_hull_meV_per_atom": 12, "magnetic_order": "none"}, "notes_on_the_results": {"notes": ["This run failed a check, so its figures are only in these notes, as calculated, and aren't given as values. In r²SCAN the gap is only 0.22 eV, under our limit of 0.3 eV, below which a response of third order may be far off. In r²SCAN the least direct gap is only 0.22 eV, under our limit of 0.7 eV, below which a response of third order depends strongly on the gap, and may not be converged.", "d = χ⁽²⁾/2 in pm/V, with x along a and z along c: d₃₁ = −25.7, d₃₃ = −10.1, d₂₂ = −0.90, and symmetry gives the rest.", "Kurtz and Perry's root mean square over orientations, as for a powder, is 26.8 pm/V. With the pump and its harmonic polarised alike, d reaches 32.3 pm/V, at θ = 52° from z and φ = −30° from x.", "The electrons' refractive index at low frequency is 2.592 for light polarised across c and 2.514 along it. Miller's ratio, the powder's d over the cube of the mean susceptibility of 5.59, is 0.154 pm/V. The run bounds its own numerical error at 0.07 pm/V in an entry of d."]}, "run_times": {"this_property": ["r²SCAN DFPT Raman tensors and χ⁽²⁾ with their ground state (10 atoms, 5×5×5 k-mesh, 8×8×8 k-mesh for the density and further k-points of its own for the field's response): 6.0 min on 16 vCPUs (AMD EPYC)."]}}